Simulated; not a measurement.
{"material": "amorphous SiO₂/largely crystalline HfO₂ with an oxide layer of 50% Dy and 50% Zr, at 3.6×10¹⁴ cations/cm²", "family": "thinner and thicker dipole layers between amorphous silica and largely crystalline hafnia", "design": {"dopant": "Dy", "codopant": "Zr", "share": 50, "cations": 4}, "added_cations_1e14_per_cm2": {"Dy": 1.81, "Zr": 1.81}, "method": "Learned potentials made this structure. NEP89 quenched the two films, and PET-MAD relaxed them, and then, with every mass set to 25 u, melted the middle of the stack at 5000 K, held it at 3200 K for 4.5 ps, cooled it to 1400 K in 9 ps and then to 100 K, and relaxed it. r²SCAN in our DFT code at 500 eV (PAW, Γ point, dipole correction) then relaxed it for up to 12 steps, towards 0.12 eV/Å. Atoms tagged 0 stayed where the potentials put them, and those tagged 2 moved as one body. The undoped stacks' and crystalline oxides' values were calculated beforehand in our DFT code, with the same PAW files. A threshold shift is the vacuum step of a blank, which is the same stack with a layer of HfO₂, less this stack's. The learned potential is poor for open 4f shells, so it melted Y in place of Dy, and only the DFT relaxation tells the two apart. There Dy is trivalent, with its 4f electrons held in the core, so their levels are left out of the gap. The blank's layer has as many cations as this one. What HSE06 adds to the blank is taken from a blank with eight. No cell was tested for whether bonds still join the silica to the hafnia.", "check_against_measurements": "At this dose the method failed its check. With La, Al and Y, mean shifts from the blank were 0.165 V off, where predicting no shift gives 0.166, though the three came out in the measured order. From the stack with no layer, which wasn't the check's zero, they were 0.05 V off. The measured values were interpolated or scaled from other doses, and the other elements and quantities are unchecked at this one. Measured with Dy alone, in other stacks: about −0.25 V from a 1 nm cap, of which an unknown share reached the interface (Van Elshocht et al., Journal of Vacuum Science and Technology B 27, 209, 2009). No measured shift was compared for Zr.", "limits": "There is no silicon channel, gate metal or fixed charge, and the layer was put at the interface by hand. The potentials have no explicit long-range electrostatics. PET-MAD's energies favour large dipoles more than r²SCAN's do, so it probably exaggerates differences between layers. The slab's free faces can set its gap. The melt's height is fixed by an assumed volume for each oxide, which the added thickness mostly repeats.", "note": "This is one small glass. Its step scatters from glass to glass by 0.6 to 1.2 V, depending on the layer, so only the mean of many is a prediction. A state's shares are as our DFT code divides it among the atoms, and another division would give other shares.", "caution": "Some of these results are doubtful; see the notes after them.", "zero_of_the_shifts": "The blank only adds HfO₂ to HfO₂, which should shift nothing, yet its vacuum step lies 0.21 ± 0.05 V from that of the stack with no layer, for an unknown cause. So the zero of these shifts is unsure by about that much, and those from the blank were mostly more negative than the measured ones. This layer's mean shift is negative from the blank and positive from the stack with no layer, so the calculation doesn't show which way it moves a threshold.", "threshold_shift_of_all_cells_V": {"mean": -0.064, "standard_error": 0.065, "cells": 128, "mean_from_the_stack_with_no_layer": 0.15}, "r2SCAN": {"vacuum_step_hafnia_less_silica_eV": -1.441, "slab_gap_eV": 3.78, "highest_filled_state_shares": {"Si": 0.01, "O": 0.95, "Hf": 0.02, "Zr": 0.0, "Dy": 0.02}, "lowest_empty_state_shares": {"Si": 0.0, "O": 0.39, "Hf": 0.6, "Zr": 0.0, "Dy": 0.0}, "threshold_shift_V": 0.51, "largest_force_left_eV_per_angstrom": 0.242, "dopants": {"Dy": {"effective_coordination_number": 4.82, "oxygen_bond_angstrom": 2.23, "share_of_its_oxygens_on_Si": 0.5, "share_of_its_oxygens_on_Hf": 0.5}, "Zr": {"effective_coordination_number": 5.76, "oxygen_bond_angstrom": 2.081, "share_of_its_oxygens_on_Si": 0.42, "share_of_its_oxygens_on_Hf": 0.75}}, "Si_O_Si_bridges": 43, "oxygens_on_one_Si": 9, "O_O_bonds": 0}, "structure_from_the_learned_potentials": {"cell_angstrom": [10.5, 10.5, 28.0], "elements": "Si O Si O O Si Si O Si O O O O Si O Si O O O O Si O Si O O Si Si Si O O O O Si O O Si O O O Si O O O Si O Si O O O O O O O Si Si O O O O O O O Si Si Si O Si O O Si O O O Hf O O O Hf Hf O Hf O O O O O O O O O O Hf O O O Hf O O O Hf O O O O O Hf O O O Hf O Hf O Hf Hf O Hf O O O O O Hf Hf O Hf Hf O O O Hf O Hf Hf O O Hf O O O Hf O Hf Hf Zr O Dy O O O O O Zr Dy O", "tags": "00001100011011111111101000011110101011010100110101001100111000000000110012211121221212212221111111212211222122122122121112221111221221122122211111111111111", "positions_angstrom": [[4.75, 7.036, 8.718], [2.42, 5.132, 5.972], [0.911, 1.338, 6.237], [9.968, 1.146, 5.468], [0.299, 9.783, 12.335], [7.216, 5.555, 9.432], [4.015, 5.354, 6.349], [6.361, 6.863, 8.928], [9.177, 10.267, 5.901], [10.143, 7.738, 9.836], [5.695, 0.791, 11.923], [8.077, 5.046, 8.07], [1.241, 3.318, 13.011], [4.224, 0.748, 11.172], [6.424, 4.469, 10.433], [9.781, 10.417, 11.382], [2.153, 3.866, 10.502], [9.939, 6.808, 12.289], [4.542, 0.979, 9.583], [1.99, 8.868, 9.575], [1.433, 4.784, 9.418], [4.184, 5.686, 7.958], [2.997, 8.404, 10.8], [8.884, 2.545, 8.182], [4.571, 6.675, 5.561], [6.017, 2.934, 6.324], [1.333, 4.062, 6.565], [6.736, 3.933, 12.024], [2.224, 7.621, 11.926], [4.501, 6.554, 13.682], [3.66, 9.767, 11.412], [9.097, 10.41, 7.541], [0.819, 4.354, 14.246], [2.568, 8.235, 5.58], [3.204, 1.858, 11.773], [8.727, 3.839, 7.209], [9.308, 9.873, 17.077], [7.126, 1.051, 9.728], [7.56, 3.459, 6.12], [9.759, 6.414, 10.718], [10.188, 4.301, 6.572], [7.715, 2.626, 11.724], [1.618, 2.688, 5.731], [0.97, 7.788, 8.933], [1.736, 6.332, 8.997], [7.165, 1.165, 11.349], [4.386, 8.223, 7.657], [8.262, 0.052, 11.859], [6.209, 0.022, 7.576], [9.962, 0.651, 9.976], [0.701, 8.116, 7.398], [10.209, 9.089, 5.38], [10.458, 5.054, 10.13], [2.517, 3.327, 11.966], [6.171, 10.5, 5.946], [0.667, 1.459, 7.836], [8.204, 6.245, 10.486], [3.564, 4.423, 12.478], [4.151, 7.451, 10.143], [5.818, 1.536, 5.485], [7.659, 10.104, 5.37], [1.819, 3.884, 8.087], [4.148, 8.184, 6.035], [5.887, 1.155, 8.686], [1.2, 8.951, 6.094], [4.926, 4.071, 5.932], [9.696, 1.158, 8.426], [5.078, 9.391, 5.445], [7.408, 5.157, 12.798], [3.54, 5.318, 13.823], [1.77, 10.483, 6.106], [5.759, 2.565, 7.895], [4.273, 7.776, 18.822], [4.355, 2.49, 22.205], [0.355, 9.493, 20.617], [6.864, 4.185, 18.983], [6.661, 2.769, 16.817], [5.526, 9.424, 18.482], [7.021, 7.74, 21.102], [9.182, 2.227, 17.328], [4.358, 5.988, 22.204], [3.212, 0.74, 22.627], [0.828, 0.711, 19.07], [5.654, 7.738, 22.575], [4.737, 6.748, 16.613], [0.357, 5.992, 20.617], [5.605, 9.492, 20.619], [3.879, 4.29, 15.074], [0.402, 4.239, 22.572], [8.131, 2.49, 20.814], [8.133, 5.99, 20.812], [5.379, 2.275, 14.867], [6.824, 7.772, 18.969], [4.277, 2.459, 16.706], [4.398, 4.407, 18.337], [5.565, 6.2, 18.366], [7.247, 7.527, 14.762], [9.731, 7.464, 18.016], [8.461, 4.24, 22.625], [0.542, 6.001, 18.527], [5.602, 2.491, 20.618], [3.213, 7.741, 22.626], [1.147, 3.791, 15.7], [1.573, 7.79, 18.975], [0.352, 2.489, 20.614], [9.607, 2.489, 22.201], [3.211, 4.24, 22.63], [1.769, 9.63, 17.14], [5.653, 4.239, 22.574], [9.609, 9.489, 22.205], [6.848, 0.795, 18.755], [9.606, 5.989, 22.202], [0.405, 0.741, 22.574], [8.058, 4.134, 17.424], [1.77, 4.24, 21.101], [2.883, 9.491, 20.815], [3.23, 0.623, 16.713], [5.605, 5.989, 20.617], [1.922, 2.134, 17.294], [6.911, 1.013, 15.084], [1.632, 4.172, 18.94], [8.463, 0.742, 22.629], [4.357, 9.49, 22.204], [7.02, 0.74, 21.103], [3.993, 0.863, 14.844], [0.276, 9.388, 18.416], [8.344, 7.918, 16.541], [9.712, 4.473, 18.418], [2.88, 2.491, 20.816], [2.884, 5.989, 20.815], [5.358, 2.561, 18.465], [5.653, 0.742, 22.576], [1.77, 0.739, 21.1], [2.938, 7.823, 17.158], [1.981, 6.0, 17.107], [8.132, 9.49, 20.821], [1.772, 7.74, 21.1], [4.285, 0.741, 18.532], [8.463, 7.737, 22.628], [0.404, 7.741, 22.573], [7.019, 4.24, 21.1], [9.777, 7.566, 15.107], [7.777, 0.756, 16.859], [0.363, 2.558, 18.457], [8.61, 6.347, 13.78], [2.76, 8.147, 15.154], [5.091, 8.134, 14.924], [6.852, 9.34, 16.847], [7.472, 5.975, 16.99], [4.342, 9.393, 16.795], [5.75, 3.251, 13.141], [1.861, 5.66, 14.007], [2.822, 4.023, 16.855], [1.155, 7.944, 13.704], [9.761, 4.777, 14.302]]}, "structure_after_r2SCAN": {"cell_angstrom": [10.5, 10.5, 28.0], "elements": "Si O Si O O Si Si O Si O O O O Si O Si O O O O Si O Si O O Si Si Si O O O O Si O O Si O O O Si O O O Si O Si O O O O O O O Si Si O O O O O O O Si Si Si O Si O O Si O O O Hf O O O Hf Hf O Hf O O O O O O O O O O Hf O O O Hf O O O Hf O O O O O Hf O O O Hf O Hf O Hf Hf O Hf O O O O O Hf Hf O Hf Hf O O O Hf O Hf Hf O O Hf O O O Hf O Hf Hf Zr O Dy O O O O O Zr Dy O", "tags": "00001100011011111111101000011110101011010100110101001100111000000000110012211121221212212221111111212211222122122122121112221111221221122122211111111111111", "positions_angstrom": [[4.75, 7.036, 8.718], [2.42, 5.132, 5.972], [0.911, 1.338, 6.237], [9.968, 1.146, 5.468], [0.389, 9.826, 12.293], [7.294, 5.625, 9.402], [4.015, 5.354, 6.349], [6.361, 6.863, 8.928], [9.177, 10.267, 5.901], [10.174, 7.805, 9.875], [5.769, 0.791, 11.894], [8.077, 5.046, 8.07], [1.416, 3.353, 13.189], [4.26, 0.768, 11.19], [6.641, 4.45, 10.351], [9.818, 10.345, 11.326], [1.869, 3.719, 10.528], [10.07, 6.723, 12.278], [4.557, 0.978, 9.598], [2.033, 8.884, 9.501], [1.355, 4.755, 9.414], [4.184, 5.686, 7.958], [3.022, 8.435, 10.738], [8.884, 2.545, 8.182], [4.571, 6.675, 5.561], [6.017, 2.934, 6.324], [1.333, 4.062, 6.565], [7.041, 3.918, 11.865], [2.213, 7.567, 11.766], [4.66, 6.695, 13.174], [3.67, 9.783, 11.426], [9.097, 10.41, 7.541], [1.068, 4.454, 14.384], [2.568, 8.235, 5.58], [3.256, 1.892, 11.785], [8.727, 3.839, 7.209], [9.981, 10.051, 16.528], [7.156, 1.022, 9.677], [7.56, 3.459, 6.12], [9.766, 6.45, 10.718], [10.188, 4.301, 6.572], [7.901, 2.509, 11.65], [1.618, 2.688, 5.731], [0.97, 7.788, 8.933], [1.719, 6.314, 9.033], [7.252, 1.082, 11.286], [4.386, 8.223, 7.657], [8.28, -0.113, 11.751], [6.209, 0.022, 7.576], [9.985, 0.653, 9.964], [0.701, 8.116, 7.398], [10.209, 9.089, 5.38], [10.348, 5.086, 10.017], [2.519, 3.343, 11.946], [6.171, 10.5, 5.946], [0.667, 1.459, 7.836], [8.201, 6.41, 10.469], [3.544, 4.553, 12.154], [4.207, 7.502, 10.136], [5.818, 1.536, 5.485], [7.659, 10.104, 5.37], [1.819, 3.884, 8.087], [4.148, 8.184, 6.035], [5.887, 1.155, 8.686], [1.2, 8.951, 6.094], [4.926, 4.071, 5.932], [9.696, 1.158, 8.426], [5.078, 9.391, 5.445], [7.865, 4.972, 12.744], [3.656, 5.508, 13.452], [1.77, 10.483, 6.106], [5.759, 2.565, 7.895], [5.054, 7.968, 18.34], [5.147, 2.749, 21.635], [1.147, 9.753, 20.046], [7.643, 4.426, 18.335], [7.441, 2.957, 16.209], [6.206, 9.653, 17.949], [7.813, 7.999, 20.532], [9.928, 2.432, 16.705], [5.149, 6.248, 21.634], [4.004, 1.0, 22.057], [1.297, 0.989, 18.472], [6.446, 7.998, 22.004], [5.354, 6.897, 16.102], [1.149, 6.251, 20.046], [6.397, 9.752, 20.048], [4.105, 4.56, 14.687], [1.194, 4.499, 22.001], [8.923, 2.749, 20.243], [8.925, 6.25, 20.241], [6.036, 2.278, 14.43], [7.638, 7.976, 18.276], [5.058, 2.685, 16.204], [5.133, 4.612, 17.907], [6.31, 6.35, 17.786], [7.62, 7.837, 14.368], [10.351, 7.737, 17.668], [9.253, 4.499, 22.054], [1.165, 6.227, 17.992], [6.394, 2.75, 20.048], [4.005, 8.0, 22.056], [1.525, 4.019, 15.858], [2.266, 8.028, 18.438], [1.144, 2.748, 20.044], [10.398, 2.748, 21.631], [4.003, 4.5, 22.059], [2.476, 9.897, 16.711], [6.444, 4.498, 22.004], [10.401, 9.748, 21.635], [7.645, 1.103, 18.23], [10.398, 6.248, 21.632], [1.197, 1.0, 22.003], [8.91, 4.32, 16.644], [2.562, 4.5, 20.53], [3.675, 9.75, 20.244], [3.933, 0.814, 16.307], [6.397, 6.249, 20.047], [2.79, 2.342, 16.974], [7.647, 1.154, 14.489], [2.334, 4.463, 18.442], [9.255, 1.001, 22.059], [5.149, 9.75, 21.633], [7.812, 0.999, 20.533], [4.62, 0.92, 14.436], [0.934, 9.641, 17.905], [8.834, 8.175, 16.338], [10.324, 4.705, 17.962], [3.672, 2.75, 20.246], [3.676, 6.248, 20.244], [6.226, 2.795, 17.92], [6.445, 1.001, 22.006], [2.561, 0.999, 20.529], [3.603, 8.026, 16.756], [2.671, 6.232, 16.655], [8.924, 9.75, 20.25], [2.564, 7.999, 20.53], [5.087, 0.938, 18.028], [9.255, 7.997, 22.058], [1.196, 8.001, 22.002], [7.811, 4.499, 20.53], [10.163, 7.549, 14.917], [8.523, 0.989, 16.286], [1.062, 2.858, 17.839], [8.79, 6.37, 13.833], [3.194, 8.305, 14.778], [5.444, 8.28, 14.321], [7.493, 9.705, 16.383], [8.073, 6.136, 16.294], [5.0, 9.534, 16.288], [5.849, 3.404, 12.812], [1.976, 5.776, 13.879], [3.564, 4.266, 16.566], [1.376, 8.096, 13.604], [9.957, 4.741, 14.696]]}, "notes_on_the_results": {"known_limit": "Where our DFT code holds a lanthanide's 4f shell in the core, it uses pslibrary's PAW files with an added f projector. That projector was set by agreement with VASP, so a repeat in VASP isn't wholly independent. "}, "run_times": ["melt and quench of 2 cells with the learned potential PET-MAD, 64 runs (155 atoms): 1,913 to 5,503 s each on 4 vCPUs (AMD EPYC, Intel Xeon).", "r²SCAN relaxation in our DFT code, 128 runs (155 atoms): 96 to 713 s each on 16 vCPUs (AMD EPYC, Intel Xeon).", "HSE06 single point in our DFT code, 4 runs (155 atoms): 552 to 812 s each on 16 vCPUs (AMD EPYC)."]}